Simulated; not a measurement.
{"material": "amorphous SiO₂/largely crystalline HfO₂ with an oxide layer of V, at 10.9×10¹⁴ cations/cm²", "family": "thinner and thicker dipole layers between amorphous silica and largely crystalline hafnia", "design": {"dopant": "V", "codopant": null, "share": 50, "cations": 12}, "added_cations_1e14_per_cm2": {"V": 10.88}, "method": "Learned potentials made this structure. NEP89 quenched the two films, and PET-MAD relaxed them, and then, with every mass set to 25 u, melted the middle of the stack at 5000 K, held it at 3200 K for 4.5 ps, cooled it to 1400 K in 9 ps and then to 100 K, and relaxed it. r²SCAN at 500 eV (PAW, Γ point, dipole correction) then relaxed it for up to 12 steps, towards 0.12 eV/Å. Atoms tagged 0 stayed where the potentials put them, and those tagged 2 moved as one body. The undoped stacks' and crystalline oxides' values were calculated beforehand in the DFT code, with the same PAW files. A threshold shift is the vacuum step of a blank, which is the same stack with a layer of HfO₂, less this stack's. Each film's order is measured by the strongest Bragg peak of its outermost 12 cations, which is 1 in a perfect crystal. With only that many atoms, even a glass has a sizeable peak by chance. They are mostly atoms that are held during the melt, so either film can be less ordered nearer the layer. A cell counts only if a chain of bonds to oxygen joins the silica to the hafnia. By our own rule, a bond is within 1.25 times the sum of two covalent radii, or 3.1 Å for Ag, Cd, Hg, Tl, Pb, Bi and Po. This test wasn't applied to the blank's cells, or to those of the check against measurements. The blank's layer has as many cations as this one. What HSE06 adds to the blank is taken from a blank with eight.", "check_against_measurements": "At this dose the method failed its check. With La, Al and Y, mean shifts from the blank were 0.37 V off, where predicting no shift gives 0.29, though the three came out in the measured order. From the stack with no layer, which wasn't the check's zero, they were 0.20 V off. The measured values were interpolated or scaled from other doses, and the other elements and quantities are unchecked at this one. No measured shift was compared for V.", "limits": "There is no silicon channel, gate metal or fixed charge, and the layer was put at the interface by hand. The potentials have no explicit long-range electrostatics. PET-MAD's energies favour large dipoles more than r²SCAN's do, so it probably exaggerates differences between layers. The slab's free faces can set its gap. The melt's height is fixed by an assumed volume for each oxide, which the added thickness mostly repeats.", "zero_of_the_shifts": "The blank only adds HfO₂ to HfO₂, which should shift nothing, yet its vacuum step lies 0.41 ± 0.05 V from that of the stack with no layer, for an unknown cause. So the zero of these shifts is unsure by about that much, and those from the blank were mostly more negative than the measured ones.", "threshold_shift_of_all_cells_V": {"mean": -0.652, "standard_error": 0.079, "cells": 111, "mean_from_the_stack_with_no_layer": -0.259}, "r2SCAN": {"vacuum_step_hafnia_less_silica_eV": -1.134, "slab_gap_eV": 2.145, "highest_filled_state_shares": {"O": 0.95, "Si": 0.0, "Hf": 0.05, "V": 0.0}, "lowest_empty_state_shares": {"O": 0.25, "Si": 0.02, "Hf": 0.0, "V": 0.73}, "threshold_shift_V": -1.412, "largest_force_left_eV_per_angstrom": 0.091, "dopants": {"V": {"effective_coordination_number": 3.74, "oxygen_bond_angstrom": 1.711, "share_of_its_oxygens_on_Si": 0.24, "share_of_its_oxygens_on_Hf": 0.45}}, "strongest_Bragg_peak_of_the_outermost": {"Hf": 1.0, "Si": 0.49}, "fewest_bonds_to_cut_to_part_the_films": 4, "Si_O_Si_bridges": 43, "oxygens_on_one_Si": 10, "O_O_bonds": 0}, "structure_from_the_learned_potentials": {"cell_angstrom": [10.5, 10.5, 32.0], "elements": "O O Si O O O O Si Si O O Si O O O Si O O Si Si Si O O Si O O O Si O O Si Si O O O O O Si Si O O O Si Si O O Si O O Si O O O O O O O O O Si O Si Si O O O O Si Si O O Si Hf O O O Hf Hf O O O Hf O Hf O Hf Hf O O Hf Hf O O O O Hf O O O O Hf Hf O Hf Hf O O O O O O O O O Hf Hf Hf Hf O O O O O Hf O O Hf O O O O Hf O O O Hf Hf O O O Hf O O O O O V O O O O V O O O O V O V O O O O O O V O O V V O V O V V O O O O V O O O O O V", "tags": "100010111010110001101101111100110011101101010001000101011110010100001000112212121111212222222122211212122112112211121222122111111112122211221221111111111111111111111111111111111111111111", "positions_angstrom": [[10.421, 3.107, 11.741], [0.514, 7.755, 8.162], [7.578, 5.099, 6.201], [5.448, 2.96, 7.555], [0.161, 0.674, 12.457], [6.96, 9.418, 5.984], [9.232, 5.97, 18.453], [8.326, 8.261, 13.36], [2.716, 0.504, 9.671], [1.35, 4.02, 5.616], [4.139, 8.788, 13.046], [0.034, 3.964, 6.601], [1.464, 1.415, 10.227], [1.366, 2.252, 15.391], [3.249, 5.728, 5.847], [6.077, 6.374, 8.454], [7.47, 6.648, 5.627], [9.977, 6.498, 10.014], [1.001, 1.854, 11.724], [3.808, 7.034, 6.611], [6.76, 2.29, 11.512], [7.877, 10.09, 10.487], [5.039, 7.69, 5.782], [5.321, 3.505, 15.541], [0.379, 8.738, 11.588], [7.502, 2.168, 10.063], [2.248, 2.276, 12.66], [5.123, 4.843, 10.909], [6.71, 7.757, 7.888], [0.316, 5.029, 7.792], [7.9, 0.746, 9.354], [3.99, 8.947, 11.43], [4.504, 6.445, 7.985], [2.979, 3.756, 7.688], [1.531, 4.517, 14.034], [3.3, 10.354, 11.037], [8.955, 7.236, 12.254], [4.164, 3.02, 8.512], [10.356, 7.18, 11.443], [3.136, 7.752, 10.834], [4.05, 3.232, 5.364], [1.976, 5.896, 9.522], [5.555, 2.891, 5.948], [0.307, 9.651, 12.944], [9.461, 0.794, 8.795], [3.743, 1.508, 8.92], [9.966, 0.881, 7.265], [9.548, 9.184, 13.857], [0.534, 10.145, 6.953], [2.902, 4.169, 6.096], [2.411, 9.718, 8.692], [5.984, 5.953, 10.032], [6.595, 4.036, 5.436], [5.984, 3.682, 11.738], [0.008, 2.388, 6.988], [8.334, 4.85, 12.992], [5.498, 8.964, 10.846], [3.698, 5.339, 11.573], [1.173, 6.339, 11.956], [0.559, 6.25, 8.803], [9.084, 4.483, 6.035], [6.623, 9.914, 11.495], [1.488, 8.949, 7.606], [4.509, 3.84, 9.798], [8.576, 0.774, 6.455], [6.12, 1.372, 5.773], [6.996, 5.216, 7.736], [7.029, 0.372, 6.71], [2.513, 6.274, 11.011], [2.605, 8.134, 6.72], [6.599, 0.377, 8.334], [6.583, 7.89, 6.263], [1.1, 0.257, 22.675], [5.446, 9.311, 22.287], [6.554, 5.534, 26.628], [1.635, 0.286, 24.822], [2.774, 5.666, 21.078], [2.746, 9.032, 25.104], [7.921, 2.229, 12.673], [9.411, 3.784, 24.624], [0.547, 2.54, 17.89], [5.741, 3.742, 22.864], [6.919, 10.132, 19.893], [0.602, 4.063, 22.859], [4.111, 2.036, 26.592], [0.574, 2.396, 19.854], [0.159, 0.282, 26.209], [4.165, 0.286, 24.628], [9.36, 2.035, 26.584], [2.748, 2.035, 25.113], [7.996, 5.533, 25.1], [9.358, 5.538, 26.58], [6.555, 9.028, 26.629], [1.914, 6.352, 19.233], [1.302, 2.034, 26.636], [5.41, 0.28, 26.213], [4.162, 3.782, 24.629], [5.15, 0.57, 17.591], [4.469, 0.525, 20.579], [6.881, 3.781, 24.821], [3.409, 2.15, 21.293], [5.409, 7.28, 26.206], [2.695, 9.603, 22.643], [5.409, 3.782, 26.214], [7.997, 2.032, 25.106], [5.891, 5.602, 23.4], [7.908, 8.338, 22.923], [1.632, 3.784, 24.823], [6.907, 4.759, 18.72], [9.242, 3.517, 19.792], [9.409, 7.282, 24.617], [6.882, 0.282, 24.819], [2.26, 5.323, 23.021], [4.155, 5.283, 19.248], [6.361, 9.357, 18.118], [0.157, 3.783, 26.212], [6.347, 0.534, 21.742], [2.746, 5.535, 25.106], [1.301, 5.536, 26.63], [9.413, 0.287, 24.621], [0.166, 9.117, 23.048], [4.16, 7.281, 24.622], [6.554, 2.03, 26.632], [5.805, 6.51, 19.372], [7.48, 2.127, 22.947], [2.209, 2.102, 23.043], [3.801, 9.151, 20.962], [4.99, 1.848, 22.583], [7.457, 4.328, 21.753], [6.88, 6.815, 20.936], [9.841, 0.696, 19.58], [0.157, 7.283, 26.204], [1.659, 0.995, 20.848], [1.628, 7.284, 24.812], [4.112, 9.031, 26.579], [7.996, 9.032, 25.098], [6.104, 7.406, 22.64], [4.198, 7.108, 21.397], [6.88, 7.282, 24.811], [1.303, 9.03, 26.629], [9.75, 7.542, 22.424], [9.361, 9.034, 26.574], [4.11, 5.536, 26.584], [4.207, 4.058, 21.556], [4.0, 0.342, 15.031], [4.006, 3.466, 14.631], [10.267, 2.434, 16.358], [7.176, 9.257, 12.844], [8.426, 9.371, 18.197], [9.836, 5.518, 22.7], [9.593, 1.022, 16.317], [8.809, 9.99, 20.105], [6.493, 9.765, 15.956], [1.453, 3.94, 20.978], [7.541, 7.219, 14.356], [0.186, 8.048, 18.132], [9.0, 7.697, 17.712], [4.937, 3.576, 17.11], [3.253, 9.328, 14.461], [6.277, 4.741, 15.063], [9.642, 3.071, 14.522], [1.603, 9.509, 13.903], [2.166, 8.972, 19.764], [6.171, 2.11, 15.396], [4.943, 8.398, 19.206], [1.045, 7.716, 19.639], [7.07, 2.125, 20.463], [1.076, 7.054, 21.357], [2.29, 3.154, 14.234], [8.52, 4.438, 18.435], [9.116, 7.587, 16.161], [8.218, 2.893, 21.398], [8.843, 3.628, 16.965], [9.191, 3.35, 12.997], [5.479, 0.58, 15.96], [5.895, 6.03, 12.616], [5.964, 0.894, 11.762], [9.648, 8.453, 20.478], [2.421, 4.474, 17.248], [3.578, 3.965, 18.185], [8.456, 0.059, 21.66], [10.021, 2.472, 21.929], [2.934, 2.729, 19.282], [6.955, 7.381, 17.953], [3.406, 8.271, 15.617], [6.962, 5.695, 13.762]]}, "structure_after_r2SCAN": {"cell_angstrom": [10.5, 10.5, 32.0], "elements": "O O Si O O O O Si Si O O Si O O O Si O O Si Si Si O O Si O O O Si O O Si Si O O O O O Si Si O O O Si Si O O Si O O Si O O O O O O O O O Si O Si Si O O O O Si Si O O Si Hf O O O Hf Hf O O O Hf O Hf O Hf Hf O O Hf Hf O O O O Hf O O O O Hf Hf O Hf Hf O O O O O O O O O Hf Hf Hf Hf O O O O O Hf O O Hf O O O O Hf O O O Hf Hf O O O Hf O O O O O V O O O O V O O O O V O V O O O O O O V O O V V O V O V V O O O O V O O O O O V", "tags": "100010111010110001101101111100110011101101010001000101011110010100001000112212121111212222222122211212122112112211121222122111111112122211221221111111111111111111111111111111111111111111", "positions_angstrom": [[10.611, 3.146, 11.786], [0.514, 7.755, 8.162], [7.578, 5.099, 6.201], [5.448, 2.96, 7.555], [0.402, 0.732, 12.535], [6.96, 9.418, 5.984], [9.989, 6.055, 18.353], [8.461, 8.319, 13.442], [2.743, 0.491, 9.674], [1.35, 4.02, 5.616], [4.171, 8.681, 12.987], [0.034, 3.964, 6.601], [1.525, 1.426, 10.242], [1.848, 2.318, 15.382], [3.249, 5.728, 5.847], [6.077, 6.374, 8.454], [7.47, 6.648, 5.627], [10.033, 6.529, 10.058], [1.199, 1.907, 11.76], [3.808, 7.034, 6.611], [6.864, 2.312, 11.56], [7.928, 10.099, 10.514], [5.039, 7.69, 5.782], [5.72, 3.383, 15.547], [0.492, 8.779, 11.626], [7.526, 2.161, 10.074], [2.498, 2.373, 12.604], [5.168, 4.809, 10.868], [6.71, 7.757, 7.888], [0.316, 5.029, 7.792], [7.907, 0.739, 9.363], [4.061, 8.929, 11.387], [4.504, 6.445, 7.985], [2.979, 3.756, 7.688], [1.93, 4.616, 14.093], [3.36, 10.337, 11.022], [9.076, 7.291, 12.323], [4.164, 3.02, 8.512], [10.457, 7.224, 11.477], [3.235, 7.753, 10.706], [4.05, 3.232, 5.364], [1.993, 5.887, 9.509], [5.555, 2.891, 5.948], [0.464, 9.696, 12.988], [9.461, 0.794, 8.795], [3.743, 1.508, 8.92], [9.966, 0.881, 7.265], [9.643, 9.328, 13.849], [0.534, 10.145, 6.953], [2.902, 4.169, 6.096], [2.411, 9.718, 8.692], [6.017, 5.946, 10.033], [6.595, 4.036, 5.436], [6.065, 3.71, 11.713], [0.008, 2.388, 6.988], [8.712, 4.875, 13.14], [5.582, 8.998, 10.853], [3.815, 5.402, 11.576], [1.289, 6.384, 11.954], [0.559, 6.25, 8.803], [9.084, 4.483, 6.035], [6.702, 9.918, 11.559], [1.488, 8.949, 7.606], [4.491, 3.823, 9.808], [8.576, 0.774, 6.455], [6.12, 1.372, 5.773], [6.996, 5.216, 7.736], [7.029, 0.372, 6.71], [2.596, 6.293, 10.971], [2.605, 8.134, 6.72], [6.599, 0.377, 8.334], [6.583, 7.89, 6.263], [1.95, 0.393, 22.815], [6.264, 9.466, 22.372], [7.419, 5.7, 26.749], [2.5, 0.452, 24.943], [3.586, 5.819, 21.193], [3.611, 9.199, 25.225], [8.054, 2.298, 12.684], [10.277, 3.95, 24.745], [1.216, 2.678, 17.944], [6.559, 3.911, 22.991], [7.705, 10.289, 20.004], [1.416, 4.242, 22.986], [4.977, 2.202, 26.714], [1.362, 2.577, 19.945], [1.025, 0.448, 26.33], [5.03, 0.452, 24.749], [10.226, 2.201, 26.705], [3.614, 2.201, 25.234], [8.861, 5.699, 25.221], [10.224, 5.704, 26.701], [7.421, 9.195, 26.75], [2.902, 6.666, 19.335], [2.168, 2.2, 26.757], [6.276, 0.446, 26.334], [5.028, 3.949, 24.75], [5.693, 0.506, 17.662], [5.256, 0.69, 20.697], [7.747, 3.947, 24.942], [4.204, 2.313, 21.419], [6.274, 7.447, 26.328], [3.54, 9.753, 22.759], [6.275, 3.948, 26.335], [8.863, 2.199, 25.227], [6.749, 5.765, 23.531], [8.737, 8.516, 23.047], [2.498, 3.95, 24.944], [7.655, 4.91, 18.826], [10.01, 3.697, 19.858], [10.275, 7.448, 24.738], [7.747, 0.448, 24.94], [3.067, 5.512, 23.138], [4.977, 5.343, 19.351], [7.15, 9.485, 18.234], [1.022, 3.949, 26.333], [7.152, 0.705, 21.848], [3.611, 5.701, 25.228], [2.167, 5.702, 26.751], [10.279, 0.453, 24.742], [1.007, 9.25, 23.155], [5.025, 7.447, 24.744], [7.42, 2.196, 26.754], [6.593, 6.644, 19.524], [8.296, 2.31, 23.053], [3.028, 2.276, 23.17], [4.628, 9.302, 21.052], [5.796, 2.021, 22.696], [8.227, 4.499, 21.818], [7.7, 6.99, 21.052], [10.617, 0.88, 19.687], [1.022, 7.449, 26.325], [2.424, 1.198, 21.002], [2.494, 7.45, 24.933], [4.978, 9.197, 26.7], [8.861, 9.198, 25.22], [6.936, 7.574, 22.769], [5.04, 7.238, 21.488], [7.745, 7.449, 24.932], [2.169, 9.196, 26.75], [10.556, 7.708, 22.525], [10.226, 9.2, 26.695], [4.976, 5.702, 26.705], [5.008, 4.223, 21.688], [4.352, -0.113, 15.259], [4.394, 3.47, 14.646], [10.835, 2.475, 16.479], [7.229, 9.203, 12.895], [9.219, 9.529, 18.282], [10.628, 5.684, 22.837], [10.22, 1.035, 16.536], [9.589, 10.162, 20.208], [7.049, 9.703, 16.049], [2.234, 4.153, 21.08], [7.878, 7.27, 14.556], [0.968, 8.141, 18.245], [9.77, 7.861, 17.777], [5.466, 3.496, 17.138], [3.376, 9.094, 14.494], [6.743, 4.594, 15.137], [9.98, 2.911, 14.541], [1.747, 9.488, 13.956], [2.89, 9.25, 19.955], [6.416, 1.919, 15.318], [5.726, 8.539, 19.319], [1.878, 7.913, 19.744], [7.869, 2.278, 20.563], [1.837, 7.166, 21.408], [2.677, 3.234, 14.193], [9.249, 4.551, 18.484], [9.837, 7.838, 16.216], [9.011, 3.07, 21.497], [9.445, 3.652, 17.028], [9.417, 3.304, 13.08], [5.872, 0.38, 16.018], [6.232, 6.039, 12.853], [6.079, 0.911, 11.861], [10.423, 8.633, 20.58], [3.085, 4.686, 17.461], [4.271, 4.086, 18.303], [9.248, 0.23, 21.774], [10.804, 2.698, 22.013], [3.608, 2.865, 19.398], [7.756, 7.53, 18.103], [3.393, 7.838, 15.431], [7.34, 5.714, 13.936]]}, "notes_on_the_results": {"note": "This is one small cell. Its step scatters from cell to cell by 0.6 to 1.2 V, depending on the layer, so only the mean of many is a prediction. A state's shares are as the DFT code divides it among the atoms, and another division would give other shares. In 27 of the 111 cells in the mean, cutting 3 bonds or fewer would part the two films. The other 84 have a mean shift of −0.61 ± 0.08 V."}, "run_times": ["melt and quench of 2 cells with the learned potential PET-MAD, 64 runs (186 atoms): 2,496 to 8,073 s each on 4 vCPUs (AMD EPYC, Intel Xeon).", "r²SCAN relaxation, 127 runs (186 atoms): 136 to 1,476 s each on 16 vCPUs (AMD EPYC, Intel Xeon).", "HSE06 single point, 4 runs (186 atoms): 783 to 1,793 s each on 16 vCPUs (AMD EPYC, Intel Xeon)."]}